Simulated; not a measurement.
{"formula": "BaZrS3", "space_group": "Pnma", "property": "Seebeck coefficient against doping and temperature", "of": {"carriers": "electrons"}, "method": {"name": "Boltzmann equation at a constant relaxation time, on HSE06's bands with spin–orbit coupling, as our own script fitted them to its levels and r²SCAN's", "program": "The DFT code and BoltzTraP2 26.3.1", "known_error": "In our only tests with gaps over 1 eV in r²SCAN, on three oxides and TiCoSb, whose gaps reach 2.2 eV, it fell short of all 14 measured coefficients, typically by a third. Our checks add no k-points between the lines that a note describes, so a value can occasionally be off by several times what they show, above all where many bands cross near an edge, as in a supercell."}, "notes": ["Each mass is that of one parabolic band with as many electrons and the same conductivity or Seebeck coefficient.", "The values without an axis are for grains of all orientations side by side.", "While one sign of carrier conducts, the coefficient depends on how the relaxation time changes with energy, and not on its length. The second set of values has scattering in proportion to the density of states, which in doped crystals missed measurements by more, nearly always falling short, and sometimes had the wrong sign.", "The highest power factor is sought among the dopings of 10¹⁷ to 10²¹ per cm³ that give the coefficient the carriers' own sign, and leave the Fermi level within 0.5 eV of the gap.", "Doping only moves the Fermi level in the static crystal's bands, which is crude at 10²¹ per cm³. Phonon drag and polarons are left out, and whether the crystal can be so doped or so heated isn't calculated.", "The remaining notes are on the crystal's structure and ground state.", "The gap in r²SCAN+rVV10 is typically 20 to 30% too narrow, by our tests."], "values": {"net_doping_per_cm3": [1e+18, 1e+19, 1e+20, 1e+21], "seebeck_coefficient_microvolt_per_K": {"300 K": [-483, -301, -159, -42], "600 K": [-624, -428, -241, -79], "900 K": [-680, -482, -288, -109]}, "seebeck_coefficient_with_scattering_by_density_of_states_microvolt_per_K": {"300 K": [-335, -156, -72, -33], "600 K": [-498, -306, -154, -61], "900 K": [-591, -395, -217, -85]}, "seebeck_coefficient_by_axis_microvolt_per_K": {"a": {"300 K": [-486, -307, -169, -46], "600 K": [-639, -442, -255, -86], "900 K": [-694, -496, -300, -116]}, "b": {"300 K": [-476, -293, -150, -36], "600 K": [-609, -412, -226, -70], "900 K": [-664, -466, -273, -99]}, "c": {"300 K": [-494, -313, -169, -44], "600 K": [-637, -440, -252, -83], "900 K": [-690, -492, -297, -113]}}, "conductivity_over_relaxation_time_1e18_per_ohm_m_s": {"300 K": [0.071, 0.7, 6.9, 63], "600 K": [0.067, 0.67, 6.7, 61], "900 K": [0.065, 0.65, 6.4, 59]}, "conductivity_over_relaxation_time_by_axis_1e18_per_ohm_m_s": {"a": {"300 K": [0.054, 0.54, 5.4, 61], "600 K": [0.056, 0.56, 5.7, 60], "900 K": [0.058, 0.58, 5.8, 58]}, "b": {"300 K": [0.11, 1.1, 10, 73], "600 K": [0.094, 0.94, 9.0, 70], "900 K": [0.084, 0.84, 8.2, 68]}, "c": {"300 K": [0.049, 0.49, 5.1, 55], "600 K": [0.052, 0.52, 5.3, 53], "900 K": [0.053, 0.53, 5.3, 52]}}, "undoped_seebeck_coefficient_microvolt_per_K": {"900 K": -761}, "undoped_seebeck_coefficient_with_scattering_by_density_of_states_microvolt_per_K": {"900 K": -930}, "undoped_seebeck_coefficient_by_axis_microvolt_per_K": {"a": {"900 K": -746}, "b": {"900 K": -790}, "c": {"900 K": -734}}, "undoped_conductivity_over_relaxation_time_1e18_per_ohm_m_s": {"900 K": 0.00027}, "undoped_conductivity_over_relaxation_time_by_axis_1e18_per_ohm_m_s": {"a": {"900 K": 0.00025}, "b": {"900 K": 0.00035}, "c": {"900 K": 0.00023}}, "undoped_carriers_of_each_sign_per_cm3": {"900 K": 3500000000000000.0}, "fermi_level_above_the_conduction_band_bottom_eV": {"300 K": [-0.06, 0.01, 0.09, 0.28], "600 K": [-0.2, -0.08, 0.05, 0.27], "900 K": [-0.38, -0.2, -0.01, 0.26]}, "conductivity_mass_in_electron_masses": {"300 K": [0.4, 0.4, 0.41, 0.45], "600 K": [0.42, 0.42, 0.42, 0.46], "900 K": [0.44, 0.44, 0.44, 0.48]}, "seebeck_mass_in_electron_masses": {"300 K": [0.92, 1.0, 1.4, 1.4], "600 K": [1.4, 1.4, 1.5, 1.4], "900 K": [1.4, 1.4, 1.4, 1.3]}, "highest_power_factor_over_relaxation_time_1e10_W_per_m_K2_s": {"300 K": 20, "600 K": 50, "900 K": 78}, "doping_at_that_power_factor_per_cm3": {"300 K": 2e+20, "600 K": 4e+20, "900 K": 5e+20}, "seebeck_coefficient_at_that_power_factor_microvolt_per_K": {"300 K": -112, "600 K": -148, "900 K": -159}, "gap_of_these_bands_eV": 1.75}, "structure": {"cell": {"a": 7.098, "b": 9.993, "c": 7.011}, "sites": [["Ba", "4c", 0.0467, 0.25, 0.4902], ["Zr", "4a", 0, 0, 0], ["S", "4c", 0.4951, 0.25, 0.5633], ["S", "8d", 0.2105, 0.533, 0.7105]], "relaxed_in": "r²SCAN+rVV10", "starting_structure": "a calculated one from the Materials Project"}, "ground_state": {"method": "r²SCAN+rVV10", "program": "dft", "energy_above_hull_meV_per_atom": 0, "magnetic_order": "none"}, "notes_on_the_results": {"notes": ["The bands are r²SCAN's, corrected by a fit to HSE06's own levels at 35 k-points. Near the edges the fit misses a point that is left out of it by about 5 meV, on average.", "The bands have a gap of 1.75 eV, against a gap of 1.30 eV in r²SCAN with spin–orbit coupling.", "Within 0.3 eV of their bottom, the conduction bands have minima at Γ (one valley), at Γ (one valley, 0.06 eV higher), at the zone-boundary point k = (0.5, 0, 0.5) (one valley, 0.13 eV higher) and at Γ (one valley, 0.16 eV higher). Here k is in the reciprocal axes of the conventional cell. Valleys with a barrier of under 15 meV between them count as one. Where two bands cross, the interpolation can make the crossing look like a valley.", "The sums count the calculated bands' states within 1.2 eV of the band edges, with BoltzTraP2's limit on the Fermi function's argument (fd._FD_XMAX) set to 60. For the second set, our script finds the mean squared velocity at each energy in bins of 0.005 meV, on up to eight randomly shifted k-meshes.", "BoltzTraP2 interpolated the bands from 647 k-points that symmetry leaves distinct, and misses further points near the edges by about 1 meV. The crystal's lattice planes lie up to 10.0 Å apart, so each k-point near a band edge was put on a line of 12 across the zone, at right angles to those planes. As a check, the sums were repeated with lines of half as many, and with a Fourier series that is smoother from one line to the next, each time with other random shifts. That changes the given tables of Seebeck coefficients and conductivities by 4% or less, with a coefficient's size taken as at least 86 μV/K and at most 500.", "The undoped values hang on the gap, and the coefficient above all on the assumption that electrons and holes have the same relaxation time. At 900 K they hold only for a perfect crystal, since a real one's defects can outnumber so few carriers. At 300 and 600 K so few carriers cross the gap that they aren't given."]}, "run_times": {"this_property": ["r²SCAN single point, 2 runs (20 atoms): 14 s (24 k-points) and 29 s (90 k-points) on 4 vCPUs (Intel Xeon 6975P-C).", "r²SCAN single point with band energies, 3 runs (20 atoms, 24 k-points): from 25 s (bands at 10 k-points) to 36 s (bands at 57 k-points) on 4 vCPUs, summing to 96 s.", "r²SCAN+SOC single point with band energies, 12 runs (20 atoms, 24 k-points): from 16 s (bands at 5 k-points) to 4.0 min (bands at 79 k-points) on 16 vCPUs, summing to 16 min.", "Gaussian-process model of a hybrid's correction to the bands, 3 runs: 2 to 3 s each on 4 vCPUs (AMD EPYC), summing to 8 s.", "HSE06+SOC single point with band energies, 2 runs (20 atoms, 8 k-points, light settings): 2.8 min (bands at 18 k-points) and 3.0 min (bands at 12 k-points) on 32 vCPUs (AMD EPYC).", "BoltzTraP2, band interpolation and Boltzmann transport, 3 runs (20 atoms, 18 bands): from 11 s to 16 s (both of those: 647 irreducible k-points) on 4 vCPUs (AMD EPYC), summing to 41 s.", "BoltzTraP2, band interpolation and search for valleys (20 atoms, 18 bands, 258 irreducible k-points): 4 s on 4 vCPUs (AMD EPYC).", "Together these used 7.6 vCPU-hours."]}}